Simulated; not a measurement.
{"formula": "TaPdAl2", "space_group": "P4/mmm", "property": "relaxed structure and formation energy", "method": {"name": "r²SCAN", "program": "dft", "known_error": "On alloys and other crystals with few anions or none in our tests, it missed measured formation enthalpies by 0.05 eV per atom and volumes by 1.5% on average. Its competing phases and elements may have used any of our builds. Put on one zero, their energies agreed within 0.13 meV per atom in nine of ten, but about one magnetic run in fifty ended in another state."}, "notes": ["A learned potential took the relaxation's first steps, and DFT finished it. No distortion of lower symmetry was looked for, except any that an order of spins or orbitals brings, so the crystal may be unstable against one.", "The values with spin–orbit coupling rest on a further run, with no atom moved. All the others leave it out.", "The hull is built from a list of measured and predicted phases of these elements, in the same method. Most of those were relaxed by a learned potential and then loosely by DFT, which in a few left the potential's cell as it was.", "In our tests the cohesive energies of 22 transition metals missed by 0.4 eV per atom on average, and a compound carries its elements' errors in proportion.", "The states at the Fermi level are averaged over about 0.1 eV.", "The formation energy is relative to bcc Ta, fcc Pd (ferromagnetic in r²SCAN, unlike the real metal; the moments lower that metal by about 10 meV per Pd atom) and fcc Al.", "Our list of phases has no other structure of this formula, so none was compared."], "values": {"formation_energy_eV_per_atom": -0.598, "energy_above_hull_meV_per_atom": 66, "cohesive_energy_eV_per_atom": 5.41, "band_gap_eV": 0.0, "states_at_fermi_level_per_eV_per_atom": 0.37, "unenhanced_sommerfeld_coefficient_mJ_per_K2_per_mol_of_atoms": 0.86, "density_g_per_cm3": 9.24, "volume_Å3_per_atom": 15.34, "magnetic_order": "none", "formation_energy_with_spin_orbit_eV_per_atom": -0.596, "band_gap_with_spin_orbit_eV": 0.0, "states_at_fermi_level_with_spin_orbit_per_eV_per_atom": 0.39, "dimensions_of_bonding": 3, "is_polar": false, "nearest_neighbours_Å": {"Pd–Al": 2.63, "Ta–Al": 2.87}, "neighbours": {"Ta": "8 Al at 2.87 Å and 4 Ta at 2.88 Å [cuboctahedron]", "Pd": "8 Al at 2.63 Å and 4 Pd at 2.88 Å [cuboctahedron]", "Al": "4 Pd at 2.63 Å, 4 Ta at 2.87 Å and 4 Al at 2.88 Å [cuboctahedron]"}, "shortest_distances_of_other_pairs_Å": {"Ta–Pd": 3.69}, "lowest_mixture_of_other_formulas": [{"formula": "Ta2PdAl3", "space_group": "P6_3/mmc", "share_of_atoms": 0.75, "formation_energy_eV_per_atom": -0.577, "structure_is_from": "OQMD"}, {"formula": "PdAl", "space_group": "P2_13", "share_of_atoms": 0.25, "formation_energy_eV_per_atom": -0.926, "structure_is_from": "the Materials Project"}], "energy_above_that_mixture_meV_per_atom": 66}, "structure": {"cell": {"a": 2.883, "c": 7.381}, "sites": [["Ta", "1a", 0, 0, 0], ["Pd", "1b", 0, 0, 0.5], ["Al", "2h", 0.5, 0.5, 0.274]], "relaxed_in": "r²SCAN", "before_relaxation": {"source": "a calculated one from the Alexandria database", "space_group": "P4/mmm", "cell": {"a": 2.889, "c": 7.501}, "sites": [["Ta", "1a", 0, 0, 0], ["Pd", "1b", 0, 0, 0.5], ["Al", "2h", 0.5, 0.5, 0.2718]]}}, "notes_on_the_results": {"notes": ["No lower state came from starting with parallel or opposed spins."]}, "run_times": {"relaxation_and_ground_state": ["The learned potential PET-MAD, first guess at the structure, which DFT may not use (4 atoms): 14 s on 4 vCPUs (AMD EPYC).", "r²SCAN single point, 10 runs: from 3 s (4 atoms, 486 k-points, light settings) to 9 s (8 atoms, 243 k-points, spin-polarised, light settings) on 4 vCPUs (AMD EPYC), summing to 53 s.", "r²SCAN relaxation (4 atoms, 588 k-points, 6 steps): 12 s on 4 vCPUs (AMD EPYC).", "r²SCAN relaxation (4 atoms, 3,468 k-points, 5 steps): 9 s on 16 vCPUs (AMD EPYC).", "r²SCAN single point with band energies (4 atoms, 726 k-points, bands at 329 k-points): 8 s on 4 vCPUs (AMD EPYC).", "r²SCAN single point with density of states (4 atoms, 2,250 k-points): 7 s on 4 vCPUs (AMD EPYC).", "r²SCAN+SOC single point with density of states (4 atoms, 2,250 k-points): 13 s on 16 vCPUs (AMD EPYC).", "Together these used 12 vCPU-minutes."]}}